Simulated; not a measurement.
{"title": "A matched pair for the selective deposition of Ga₂O₃: GaMe₃, with no inhibitor, on Mo(110) and on HfO₂", "precursor": "GaMe₃ [trimethylgallium]", "series": ["Selective deposition: each precursor, with no inhibitor, on two surfaces. The first is bare Mo(110), and the second is amorphous HfO₂ with 6.7 OH per nm²"], "method": "Plane-wave PAW DFT, on periodic slabs. Learned potentials quenched any glass and proposed the poses and paths, and r²SCAN+rVV10 refined the lowest, so it gives the structures, bond lengths and charges. The other functionals' energies are single points on those structures, with hybrids only where the slab has a gap. A lower pose or path may exist, and only a few sorts of first reaction were searched.", "known_errors": "Such calculations failed our test of whether they predict a measured selectivity. A kinetic rule, which we fixed beforehand, turned their energies into a call of growth on one surface, on the other, or with no selectivity. It was right for 22 of 50 published cases (44%), where always saying “no selectivity” is right for 25. Of the 25 selective cases it got 6 and had 3 backwards, and it called 9 of the other 25 selective. Where all the functionals agreed it was right for 19 of 38. On 24 further cases it got 11, as does that same guess. This tests the slabs, the energies and that rule together, and says nothing of any one energy's accuracy. The simpler comparisons of rates that are given here weren't tested themselves, and neither they nor the methods' agreement should be read as a forecast of whether or where a film grows. Each surface is one small, ideal patch, which is taken to stay as it is. A rate is that of the most reactive site that was found, however scarce, so a face with few such sites can seem as reactive as one with many. Steps, grain boundaries, dirt, later reactions, the precursor's decomposition in the gas and the growth of nuclei are left out, so a ratio of first steps' rates isn't a film's selectivity. This method's transition states missed our check against measurements: r²SCAN+rVV10 put 18 of 19, mostly of small molecules on silicon and metals, lower against the gas than experiments do, and was off by 0.38 eV on average (76% of their mean size, or 3.7 decades in a rate at 250 °C), and rev-vdW-DF2 by 0.30 eV (59%). A second check judged r²SCAN+rVV10's mean errors by pass marks that we fixed beforehand. Its measurements are mostly of small molecules, and its desorptions mostly of weakly bound ones, near 200 K. The 55 free-energy barriers to desorption from metals were 22% off, mostly too high, which passes, but is no better than guessing one value for all (rev-vdW-DF2 was 30% off, mostly too low, and misses). Without Au and Ag r²SCAN+rVV10's error is 32%, which would miss. The 31 on bare oxides and graphite were 18% off, which passes (rev-vdW-DF2 was 29% off, and misses). The 20 prefactors of desorption were 1.5 decades off, mostly too high, which only just passes, but is no better than guessing one value for all. The 16 free-energy barriers to a first reaction on metals were 26% off, mostly too low, which misses (rev-vdW-DF2 was 26% off, mostly too low, and misses). The 14 free-energy barriers to a layer's decomposition on metals were 51% off, mostly too high, which misses, and is no better than guessing one value for all (rev-vdW-DF2 was 50% off, and misses). The worst was four times too high, in a perfect layer that left its fragments no free site, and 3 more layers gave no value. The 10 chances that a precursor reacts at a collision were 4.2 decades off, too high in 8, which misses, and is no better than guessing one value for all (rev-vdW-DF2 was 4.0 decades off, too high in 8, and misses). About half of those references are our estimates from the dose that saturates a face, whereas the calculation is for its best site. The 12 chances that H₂ or CH₄ reacts at a collision with a metal were 1.6 decades off, too high in 12, which passes (rev-vdW-DF2 was 1.0 decades off, too high in 10, and passes). The 43 full layers' densities were 27% off, which misses. On metals the outcome was right for 42 of 43 molecules that react on heating, and 18 of 27 that leave whole, which misses. Another 5 of its slowest cases hadn't ended. No rate was checked for a precursor of Mo, Ru or Hf, on a native oxide, or for any precursor on a layer.", "definitions": "Energies are electronic ones, in eV, with no zero-point term. A binding energy, a top and a reaction energy count from the surface and the molecule apart, and are negative where they lie lower. A reaction's top is its highest saddle, or what stands in for one, and its products may lie higher still. Its barrier is that top above the whole molecule's bound state, as it's given. No barrier was searched between that state and the gas or a path's start, so the desorption barrier is taken as the binding's size. A reaction's values are those of the site where its path was followed, and its product may lie lower at another. A table of the fastest reaction's rates takes each method's own fastest at each temperature. A star marks what is bound to the surface, and ·H a molecule or ligand that has taken up a hydrogen.", "rates": {"about": "Rates are by transition-state theory, from each named method's energies on r²SCAN+rVV10's structures, with a value for each temperature. The spread is the range of the methods' logarithms. rev-vdW-DF2 and optB88-vdW are close kin, so their agreement shows little. Gases are ideal, with their translation, rigid rotation, symmetry number and spin. Calculated vibrations are r²SCAN+rVV10's harmonic ones, of the whole molecule and of the surface's light atoms that it engages. A small imaginary one counts as real, and any under 50 cm⁻¹ is raised to that. Estimated vibrations come from a rule of ours, which turns a gas's rigid motions into soft vibrations and is fitted to calculated ones, so their prefactors are only typical ones. On 919 calculated states, most of them outside that fit, it misses the free energy's thermal part by 12% on average (about 13-fold in a rate at 280 °C), and by far more with bulky ligands, so it's shifted to match a like calculated state where there is one. Every site is taken to cover 0.2 nm², to match the calculated one, to ignore its neighbours and to trap each molecule that strikes it while it's empty. Desorption follows from that by detailed balance. “At once” marks a constant over kT/h, about 10¹³ s⁻¹, where this theory fails and no spread is given. A reaction's rate is how fast an unreacted site is converted for good, if that were its only reaction. A product can fall back until its by-product leaves, or until a further step uses it up, which is assumed to take a second. Only the time that a site spends unreacted is counted, so a rate can exceed that step's. A reaction with no barrier, whose product lies below the bound molecule, is taken straight from the gas, with no wait as that molecule, so its rate is an upper limit. An H atom that splits off an arriving molecule on a metal is assumed not to return. The rate includes the wait for a molecule, so it can't exceed the collisions, and methods that all reach that limit may still differ on the barrier. Tunnelling, other conformers and a weakly bound molecule's free gliding are left out, so the spread isn't the whole error. These are single steps on an ideal face, and not rates of growth.", "celsius": [150, 250, 350], "pressures_Pa": {"precursor": 10}}, "surfaces": {"Mo(110)": {"is": "bare Mo(110)", "work_function_eV": {"r²SCAN+rVV10": 4.74}}, "HfO₂": {"is": "amorphous HfO₂ with 6.7 OH per nm²", "note": "This is one patch of 1.2 nm² of one glass, whose sites differ from each other and from other patches'.", "slab's_band_edges_from_the_vacuum_eV": {"r²SCAN+rVV10": {"highest_filled": -5.69, "lowest_empty": -1.4}, "HSE06-D3(BJ)": {"highest_filled": -6.39, "lowest_empty": -1.07}}}}, "precursor_on_the_clean_surfaces": {"Mo(110)": {"cell": "1.12 nm², 64 atoms before the gas, 3×3 k-points and 510 eV", "doubts": ["Some of these results are doubtful; see the notes after them."], "whole_molecule": {"held_by": "3 bonds between its Ga and the face's Mo and 3 bonds between its C and the face's Mo", "shortest_distances_Å": {"its Ga to the face's Mo": 2.7, "its C to the face's Mo": 2.58}, "its_most_stretched_bond": "Ga–C, by 4%", "bader_charge_of_the_bound_molecule_e": -0.54, "binding_energy_eV": {"r²SCAN+rVV10": -1.99, "rev-vdW-DF2": -1.65, "optB88-vdW": -1.59, "spread": "0.40 eV (20%)"}, "vibrations": "calculated", "desorption": {"log10_prefactor_per_second_at_250_C": 19.2, "log10_rate_constant_per_second": {"r²SCAN+rVV10": [-4.3, 0.2, 3.2], "rev-vdW-DF2": [-0.3, 3.5, 6.0], "optB88-vdW": [0.5, 4.1, 6.5], "spread": [4.8, 3.9, 3.3]}}}, "fastest_reaction_by_r²SCAN+rVV10_at_250_C": {"equation": "GaMe₃ → GaMe₂* + Me*", "doubts": ["Some of these results are doubtful; see the notes after them."], "sort": "scission of its Ga–Me bond", "bader_charge_of_the_gas's_atoms_at_its_end_e": -0.86, "reaction_energy_eV": {"r²SCAN+rVV10": -2.89, "rev-vdW-DF2": -2.57, "optB88-vdW": -2.48, "spread": "0.41 eV (14%)"}, "vibrations": "calculated", "notes_on_the_results": {"doubts": ["No barrier was found on the path to its product, so its rate is an upper limit."]}}, "log10_rate_of_the_fastest_reaction_per_site_per_second": {"r²SCAN+rVV10": [4.4, 4.3, 4.3], "rev-vdW-DF2": [4.4, 4.3, 4.3], "optB88-vdW": [4.4, 4.3, 4.3], "spread": [0.0, 0.0, 0.0]}, "other_reactions": [{"equation": "GaMe₃ → C₃H₈Ga* + H*, by C–H scission", "r²SCAN+rVV10": {"top_eV": -1.5, "reaction_energy_eV": -2.44}}], "notes_on_the_results": {"doubts": ["The search for poses also met a reacted state (GaMe₃ → GaCH₃* + CH₃* + CH₃*) at about -3.8 eV in r²SCAN+rVV10, below the bound molecule and every product on the surface that is given. No path to it is given, so the molecule may be held more firmly than these values and rates suggest."]}}, "HfO₂": {"cell": "1.19 nm², 105 atoms before the gas, 1×1 k-points and 540 eV", "whole_molecule": {"held_by": "1 bond between its Ga and the face's O", "shortest_distances_Å": {"its Ga to the face's O": 2.06}, "bader_charge_of_the_bound_molecule_e": -0.07, "binding_energy_eV": {"r²SCAN+rVV10": -1.16, "rev-vdW-DF2": -0.89, "optB88-vdW": -1.04, "HSE06-D3(BJ)": -1.23, "ωB97M-V": -1.13, "spread": "0.34 eV (29%)"}, "vibrations": "calculated", "desorption": {"log10_prefactor_per_second_at_250_C": 18.1, "log10_rate_constant_per_second": {"r²SCAN+rVV10": [5.4, 7.8, 9.4], "rev-vdW-DF2": [8.7, 10.5, 11.7], "optB88-vdW": [6.8, 9.0, 10.4], "HSE06-D3(BJ)": [4.5, 7.1, 8.9], "ωB97M-V": [5.8, 8.2, 9.7], "spread": [4.2, 3.4, 2.8]}}}, "fastest_reaction_by_r²SCAN+rVV10_at_250_C": {"equation": "O–H* + GaMe₃ → O–GaMe₂* + CH₄", "sort": "exchange of its Me with the face's O–H", "lengths_at_its_top_Å": {"O–H, parting": 1.25, "Ga–C, parting": 2.21, "H–C, forming": 1.38, "Ga–O, forming": 1.93}, "barrier_eV": {"r²SCAN+rVV10": 0.51, "rev-vdW-DF2": 0.45, "optB88-vdW": 0.53, "HSE06-D3(BJ)": 0.64, "ωB97M-V": 0.75, "spread": "0.30 eV (59%)"}, "top_eV": {"r²SCAN+rVV10": -0.65, "rev-vdW-DF2": -0.43, "optB88-vdW": -0.51, "HSE06-D3(BJ)": -0.59, "ωB97M-V": -0.38, "spread": "0.27 eV (42%)"}, "reaction_energy_with_the_by_product_in_the_gas_eV": {"r²SCAN+rVV10": -2.2, "rev-vdW-DF2": -1.94, "optB88-vdW": -2.05, "HSE06-D3(BJ)": -2.19, "ωB97M-V": -2.09, "spread": "0.26 eV (12%)"}, "desorption_barrier_of_the_by_product_eV": {"r²SCAN+rVV10": 0.21, "rev-vdW-DF2": 0.19, "optB88-vdW": 0.26, "HSE06-D3(BJ)": 0.27, "ωB97M-V": 0.22, "spread": "0.08 eV (38%)"}, "vibrations": "calculated", "log10_prefactor_per_second_at_250_C": 12.1}, "log10_rate_of_the_fastest_reaction_per_site_per_second": {"r²SCAN+rVV10": [4.4, 4.2, 3.5], "rev-vdW-DF2": [3.5, 2.5, 1.8], "optB88-vdW": [4.2, 3.3, 2.5], "HSE06-D3(BJ)": [4.3, 3.9, 3.1], "ωB97M-V": [2.9, 2.0, 1.4], "spread": [1.5, 2.2, 2.1]}, "other_reactions": [{"equation": "GaMe₃ → GaMe₂* + Me*", "r²SCAN+rVV10": {"top_eV": -0.44, "reaction_energy_eV": -0.9}, "notes_on_the_results": {"doubts": ["At 250 °C its product mostly falls back."]}}]}}, "comparison": {"about": "These are calculated steps on ideal slabs, and no forecast of whether or where a film grows, even where the methods agree. A rule that we built on such steps called 22 of 50 published cases of selective deposition rightly (44%), where always saying “no selectivity” gets 25. What follows comes from the same states as the rates above. The precursor's uptake is how often an empty site gains it for at least a second. Where the bound molecule stays that long, every collision is assumed to count, less any that a calculated saddle before that state turns back. Otherwise it's the collisions times the chance of its likeliest reaction that leaves its central atom there. It has a range where a product can fall back or carry that atom off, or where the whole molecule, if it ignored its neighbours, would fill most sites but leaves within a second, as the further step that uses that state up takes a second or no time. Where r²SCAN+rVV10 has a by-product leave within that second, its calculated exit is the further step, and gives no range.", "log10_of_the_precursor's_uptake_on_Mo(110)_over_that_on_HfO₂": {"r²SCAN+rVV10": [0.0, 0.2, 0.8], "rev-vdW-DF2": [0.9, 1.8, 2.4], "optB88-vdW": [0.2, 1.0, 1.8], "spread": [0.9, 1.6, 1.6]}, "at_250_C": "By r²SCAN+rVV10, on Mo(110) the precursor is taken up by reacting (GaMe₃ → GaMe₂* + Me*), at about 10^4 s⁻¹. On Mo(110) DFT didn't search for a barrier on the way to that path's start, so the rate may be too high. On HfO₂ the precursor is taken up by reacting (O–H* + GaMe₃ → O–GaMe₂* + CH₄), at about 10^4 s⁻¹. Its calculated uptake is within tenfold on the two by r²SCAN+rVV10, but at least tenfold faster on Mo(110) by rev-vdW-DF2 and optB88-vdW. It's over 1 s⁻¹ on both by all 3 methods."}, "run_times": {"about": "Measured hours of all the calculations that this pair draws on, most of which other records share. A card is a GPU.", "programs": ["dft", "dft", "PET-MAD-S 1.6.0", "simple-dftd3 1.7"], "r²SCAN+rVV10": {"core_hours": 257.6}, "rev-vdW-DF2": {"core_hours": 14.57}, "optB88-vdW": {"core_hours": 16.44}, "HSE06-D3(BJ)": {"core_hours": 23.96, "card_hours": 0.01}, "ωB97M-V": {"core_hours": 84.02, "card_hours": 0.01}, "searches, and other runs": {"core_hours": 89.76, "card_hours": 0.07}}}